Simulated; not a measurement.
{"formula": "Ba4Ta2O9", "space_group": "P-3c1", "property": "elastic stiffness", "method": {"name": "r²SCAN, from the stresses under strains of about 1% with the atoms relaxed, at 0 K", "program": "dft", "known_error": "In our tests of r²SCAN on semiconductors and insulators without moments, the bulk modulus was typically 6% from the measured one (167 crystals), and the shear modulus 4%, mostly too high (57)."}, "notes": ["The constants are the independent ones, in Voigt's notation, with x along a and y in the plane of a and b.", "The first three moduli are a polycrystal's, as Hill's means of Reuss's and Voigt's bounds, and they give the sound speeds and the Debye temperature. The hydrostatic bulk modulus is a single crystal's, in the limit of zero pressure. The minimum conductivity is Cahill's estimate of what vibrations alone would carry in the same solid fully disordered, at high temperature, and isn't the crystal's.", "An elastically stable crystal can still have unstable vibrations.", "The values leave out spin–orbit coupling.", "The remaining notes are on the crystal's structure and ground state.", "In a wide-gap oxide of Ti, V, Nb, Ta, Mo or W, the gap in r²SCAN is typically 0 to 15% below the measured edge of absorption, by our tests."], "caution": "Some of these results are doubtful; see the notes after them.", "values": {"bulk_modulus_GPa": 83.7, "shear_modulus_GPa": 26.5, "young_modulus_GPa": 72.0, "poisson_ratio": 0.36, "elastically_stable": true, "elastic_constants_GPa": {"C11": 166, "C12": 109, "C13": 36.6, "C33": 107, "C44": 19.6, "C14": 8.8}, "density_g_per_cm3": 6.76, "hydrostatic_bulk_modulus_GPa": 78.1, "bulk_modulus_bounds_GPa": [78.1, 89.2], "shear_modulus_bounds_GPa": [22.6, 30.5], "universal_anisotropy_index": 1.9, "bulk_over_shear_modulus": 3.15, "young_moduli_along_x_y_z_GPa": [81.1, 81.1, 97.4], "linear_compressibilities_along_x_y_z_per_TPa": [2.64, 2.64, 7.53], "longitudinal_sound_speed_km_per_s": 4.2, "transverse_sound_speed_km_per_s": 1.98, "mean_sound_speed_km_per_s": 2.23, "debye_temperature_K": 257, "minimum_lattice_thermal_conductivity_W_per_m_K": 0.68}, "structure": {"cell": {"a": 6.198, "c": 15.593}, "sites": [["Ba", "4d", "1/3", "2/3", 0.0323], ["Ba", "4d", "1/3", "2/3", 0.2931], ["Ta", "4c", 0, 0, 0.1512], ["O", "6f", 0.2351, 0, 0.25], ["O", "12g", 0.0426, 0.2967, 0.9038]], "relaxed_in": "r²SCAN", "starting_structure": "a calculated one from the Materials Project"}, "ground_state": {"method": "r²SCAN", "program": "dft", "energy_above_hull_meV_per_atom": 85, "magnetic_order": "none"}, "notes_on_the_results": {"notes": ["The crystal is so anisotropic that its polycrystal's shear modulus, and what follows from that, is only a rough guide.", "The remaining notes are on the crystal's structure and ground state.", "The crystal lies 85 meV per atom above another structure of this formula, one from the Materials Project in space group P6_3/m."]}, "run_times": {"this_property": ["r²SCAN relaxation in a fixed cell for the elastic constants, 5 runs (30 atoms, 50 k-points): from 7 s (1 step) to 61 s (6 steps) on 16 vCPUs, summing to 2.2 min."]}}